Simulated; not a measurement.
{"formula": "CrSO4", "space_group": "Cmcm", "property": "Bader charges", "method": {"name": "r²SCAN+U (U = 1 eV on Cr), with Bader's analysis of the density", "program": "our DFT code", "known_error": "In our tests on over 100 crystals, our DFT code's and VASP's mean charges of an element differed by 0.01 e in the median, and by about 0.3 e at most, in perchlorates, where our DFT code's match a calculation with all the electrons."}, "notes": ["A Bader charge is not an oxidation state: in a salt it's usually smaller, and in an alloy it also counts how the atoms share the space.", "Our own script averages the atoms' charges, and gives any maximum of the density on a bond between two like atoms of a non-metal or metalloid to those atoms.", "The remaining notes are on the crystal's structure and ground state.", "In our tests on oxides, the gap in r²SCAN with a U missed measured ones by 0.5 eV on average, and was about as often too wide as too narrow.", "r²SCAN+U can choose the wrong magnetic order, or give one to a crystal that really has none."], "caution": "The crystal's structure or ground state is in some doubt; see the notes after the results.", "structure": {"cell": {"a": 5.327, "b": 7.965, "c": 6.819}, "sites": [["Cr", "4a", 0, 0, 0], ["S", "4c", 0, 0.3466, 0.25], ["O", "8f", 0, 0.2446, 0.0705], ["O", "8g", 0.2279, 0.4549, 0.25]], "relaxed_in": "r²SCAN+U (U = 1 eV on Cr)", "starting_structure": "a calculated one from the Open Quantum Materials Database"}, "values": {"mean_charges_e": {"Cr": 1.61, "S": 4.1, "O": -1.43}, "mean_basin_volumes_Å3": {"Cr": 10.4, "S": 3.5, "O": 14.5}}, "ground_state": {"method": "r²SCAN+U", "program": "our DFT code", "energy_above_hull_meV_per_atom": 150, "magnetic_order": "antiferromagnetic"}, "notes_on_the_results": {"notes": ["The remaining notes are on the crystal's structure and ground state.", "Another structure of this formula, one from the Materials Project in space group Pnma, lies 18 meV per atom below the crystal.", "In rougher runs, whose k-points may differ, another magnetic order lies only 0.2 meV per Cr above the one that is given, and has a gap in r²SCAN+U that is about 0.5 eV wider."]}, "run_times": {"this_property": ["Our DFT code, r²SCAN+U single point with Bader charges (24 atoms, 144 k-points, spin-polarised): 25 s on 16 vCPUs (AMD EPYC)."]}}